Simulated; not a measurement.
{"formula": "Ge7Si9", "space_group": "P1", "property": "Bader charges", "method": {"name": "r²SCAN, with Bader's analysis of the density", "program": "our DFT code", "known_error": "In our tests on over 100 crystals, our DFT code's and VASP's mean charges of an element differed by 0.01 e in the median, and by about 0.3 e at most, in perchlorates, where our DFT code's match a calculation with all the electrons."}, "notes": ["Sites are numbered by element in the order of the structure's list, and are given only where an element's atoms differ by 0.05 e or more.", "A Bader charge is not an oxidation state: in a salt it's usually smaller, and in an alloy it also counts how the atoms share the space.", "Our own script averages the atoms' charges, and gives any maximum of the density on a bond between two like atoms of a non-metal or metalloid to those atoms."], "structure": {"cell": {"a": 5.534, "b": 7.828, "c": 15.657, "alpha": 90, "beta": 90.01, "gamma": 90}, "sites": [["Ge", "1a", 0, 0, 0], ["Ge", "1a", 0.0008, 0.4954, 0], ["Ge", "1a", 0.0038, 0.9988, 0.4995], ["Ge", "1a", 0.0081, 0.4955, 0.7524], ["Ge", "1a", 0.2552, 0.0024, 0.1283], ["Ge", "1a", 0.2546, 0.493, 0.1284], ["Ge", "1a", 0.2577, 0.4944, 0.6245], ["Ge", "1a", 0.5009, 0.7491, 0.8777], ["Ge", "1a", 0.506, 0.7523, 0.6238], ["Ge", "1a", 0.5087, 0.7475, 0.1265], ["Ge", "1a", 0.7495, 0.2432, 0.7512], ["Ge", "1a", 0.7615, 0.7475, 0.2543], ["Ge", "1a", 0.7608, 0.7522, 0.7512], ["Ge", "1a", 0.9979, 0.4968, 0.4981], ["Si", "1a", 0.0063, 0.0016, 0.2539], ["Si", "1a", 0.0068, 0.4938, 0.2538], ["Si", "1a", 0.0131, 1.0001, 0.7509], ["Si", "1a", 0.2525, 0.0011, 0.6259], ["Si", "1a", 0.2526, 0.0014, 0.8754], ["Si", "1a", 0.2579, 0.4942, 0.8767], ["Si", "1a", 0.2584, 0.4962, 0.375], ["Si", "1a", 0.259, 0.9993, 0.375], ["Si", "1a", 0.4992, 0.748, 0.3766], ["Si", "1a", 0.5001, 0.2464, 0.8777], ["Si", "1a", 0.5043, 0.2475, 0.3753], ["Si", "1a", 0.505, 0.2435, 0.6236], ["Si", "1a", 0.5134, 0.2479, 0.1279], ["Si", "1a", 0.7453, 0.2475, 0.0013], ["Si", "1a", 0.7474, 0.2462, 0.4994], ["Si", "1a", 0.751, 0.7492, 0.498], ["Si", "1a", 0.7573, 0.2479, 0.2528], ["Si", "1a", 0.7553, 0.7478, 0.0013]], "relaxed_in": "r²SCAN", "starting_structure": "a calculated one from the Open Quantum Materials Database"}, "values": {"mean_charges_e": {"Ge": -0.21, "Si": 0.16}, "charges_of_unlike_sites_e": {"Ge1": -0.28, "Ge2": -0.27, "Ge3": -0.36, "Ge4": -0.1, "Ge5": -0.19, "Ge6": -0.19, "Ge7": -0.1, "Ge8": -0.27, "Ge9": -0.19, "Ge10": -0.1, "Ge11": -0.27, "Ge12": -0.27, "Ge13": -0.1, "Ge14": -0.27, "Si1": 0.17, "Si2": 0.17, "Si3": 0.19, "Si4": 0.18, "Si5": 0.18, "Si6": 0.27, "Si7": 0.09, "Si8": 0.09, "Si9": 0.1, "Si10": 0.11, "Si11": 0.02, "Si12": 0.18, "Si13": 0.18, "Si14": 0.18, "Si15": 0.17, "Si16": 0.26, "Si17": 0.02, "Si18": 0.37}, "mean_basin_volumes_Å3": {"Ge": 22.8, "Si": 19.9}}, "ground_state": {"method": "r²SCAN", "program": "our DFT code", "energy_above_hull_meV_per_atom": 8, "magnetic_order": "none"}, "notes_on_the_results": {"notes": ["The remaining notes are on the crystal's structure and ground state.", "At its size, the gap in r²SCAN is typically 20 to 40% too narrow, by our tests, and can be under half the real one."]}, "run_times": {"this_property": ["Our DFT code, r²SCAN single point with Bader charges (32 atoms, 60 k-points): 50 s on 16 vCPUs (AMD EPYC)."]}}